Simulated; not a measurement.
{"formula": "Zr3C2", "space_group": "C2/m", "property": "relaxed structure and formation energy", "method": {"name": "r²SCAN", "program": "dft", "known_error": "On alloys and other crystals with few anions or none in our tests, it missed measured formation enthalpies by 0.05 eV per atom and volumes by 1.5% on average. Its competing phases and elements may have used one too. Put on one zero, their energies agreed within 0.13 meV per atom in nine of ten, but about one magnetic run in fifty ended in another state."}, "notes": ["A learned potential took the relaxation's first steps, and DFT finished it. No distortion of lower symmetry was looked for, except any that an order of spins or orbitals brings, so the crystal may be unstable against one.", "The hull is built from a list of measured and predicted phases of these elements, in the same method. Most of those were relaxed by a learned potential and then loosely by DFT, which in a few left the potential's cell as it was.", "In our tests the cohesive energies of 22 transition metals missed by 0.4 eV per atom on average, and a compound carries its elements' errors in proportion.", "The states at the Fermi level are averaged over about 0.1 eV.", "A label such as Zr1 counts that element's sites, in the structure's order.", "The formation energy is relative to ω-Zr (lower in r²SCAN than its usual form) and graphite."], "values": {"formation_energy_eV_per_atom": -0.884, "energy_above_hull_meV_per_atom": 0, "cohesive_energy_eV_per_atom": 7.34, "band_gap_eV": 0.0, "states_at_fermi_level_per_eV_per_atom": 0.38, "unenhanced_sommerfeld_coefficient_mJ_per_K2_per_mol_of_atoms": 0.89, "density_g_per_cm3": 6.28, "volume_Å3_per_atom": 15.75, "magnetic_order": "none", "dimensions_of_bonding": 3, "is_polar": false, "nearest_neighbours_Å": {"Zr–C": 2.28}, "neighbours": {"Zr1": "4 C (2 at 2.30, 1 at 2.33 and 1 at 2.41 Å) and 12 Zr at 3.19 to 3.47 Å", "Zr2": "4 C (2 at 2.28, 1 at 2.34 and 1 at 2.38 Å) and 12 Zr at 3.20 to 3.57 Å", "C1": "6 Zr (4 at 2.28 and 2 at 2.41 Å)", "C2": "6 Zr (2 at 2.33 and 4 at 2.34 Å)", "C3": "6 Zr (2 at 2.28, 2 at 2.30 and 2 at 2.38 Å)"}, "lowest_mixture_of_other_formulas": [{"formula": "Zr6C5", "space_group": "C2/m", "share_of_atoms": 0.55, "formation_energy_eV_per_atom": -0.975, "structure_is_from": "Alexandria"}, {"formula": "Zr2C", "space_group": "Fd-3m", "share_of_atoms": 0.45, "formation_energy_eV_per_atom": -0.741, "structure_is_by_analogy": true}], "energy_above_that_mixture_meV_per_atom": -15}, "structure": {"cell": {"a": 5.784, "b": 9.998, "c": 5.787, "beta": 109.79}, "sites": [["Zr", "4i", 0.2645, 0, 0.7564], ["Zr", "8j", 0.2472, 0.3399, 0.7661], ["C", "2a", 0, 0, 0], ["C", "2d", 0, 0.5, 0.5], ["C", "4g", 0, 0.3343, 0]], "relaxed_in": "r²SCAN", "before_relaxation": {"source": "a calculated one from the Open Quantum Materials Database", "space_group": "C2/m", "cell": {"a": 5.793, "b": 10.014, "c": 5.792, "beta": 109.76}, "sites": [["Zr", "4i", 0.2641, 0, 0.7563], ["Zr", "8j", 0.2475, 0.3395, 0.7654], ["C", "2a", 0, 0, 0], ["C", "2d", 0, 0.5, 0.5], ["C", "4g", 0, 0.3343, 0]]}}, "notes_on_the_results": {"notes": ["Another structure of this formula, one from OQMD in space group Fddd, lies 1 meV per atom below the crystal, which counts as a tie, and has nearly the same volume.", "No lower state came from starting with parallel spins."]}, "run_times": {"relaxation_and_ground_state": ["The learned potential PET-MAD, first guess at the structure, which DFT may not use (10 atoms): 9 s on 4 vCPUs (Intel Xeon).", "r²SCAN single point, 2 runs (10 atoms): 6 s (6×6×6 k-mesh, light settings) and 12 s (63 k-points, spin-polarised) on 4 vCPUs (AMD EPYC).", "r²SCAN single point, 3 runs (10 atoms): from 5 s (6×6×6 k-mesh, spin-polarised, light settings) to 6 s (576 k-points) on 16 vCPUs (AMD EPYC), summing to 17 s.", "r²SCAN relaxation (10 atoms, 252 k-points, 5 steps): 8 s on 16 vCPUs (AMD EPYC).", "r²SCAN single point with band energies (10 atoms, 288 k-points, bands at 454 k-points): 9 s on 16 vCPUs (AMD EPYC).", "Together these used 11 vCPU-minutes."]}}